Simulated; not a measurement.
{"formula": "C5H11Cl2O3V", "space_group": "P-1", "property": "refractive index and optical absorption", "method": {"name": "r²SCAN+rVV10 by independent particles, moved to HSE06's gap, without excitons, local fields, phonons or spin–orbit coupling", "program": "dft", "known_error": "In our tests on three crystals of molecules or rare-gas atoms the refractive index was 6 to 9% too high, partly because their relaxed cells are denser than the measured ones."}, "notes": ["The onsets rest on HSE06's gap, which is too narrow in such crystals, and leave out excitons, which lower a real edge and so take back much of that error, or reverse it. In our two tests, that gap lay 0.3 and 0.4 eV above the measured edge of absorption.", "Coordinates of k are in the reciprocal axes of the conventional cell.", "The remaining notes are on the crystal's structure and ground state.", "In a crystal of molecules, the gap in r²SCAN+rVV10 was typically 35 to 45% narrower than by G₀W₀ in our tests."], "caution": "The crystal's structure or ground state is in some doubt; see the notes after the results.", "structure": {"cell": {"a": 6.989, "b": 7.36, "c": 9.348, "alpha": 71.86, "beta": 81.4, "gamma": 76.87}, "sites": [["V", "2i", 0.1842, 0.0282, 0.3261], ["H", "2i", 0.0442, 0.6022, 0.1959], ["H", "2i", 0.1071, 0.571, 0.3814], ["H", "2i", 0.196, 0.9177, -0.001], ["H", "2i", 0.2455, 0.2656, 0.6002], ["H", "2i", 0.2648, 0.191, 0.7997], ["H", "2i", 0.303, 0.6849, 0.9771], ["H", "2i", 0.2996, 0.0135, 0.6996], ["H", "2i", 0.3899, 0.4522, 0.8074], ["H", "2i", 0.4573, 0.8414, 0.9867], ["H", "2i", 0.4297, 0.4064, 0.2085], ["H", "2i", 0.4703, 0.469, 0.3677], ["C", "2i", 0.1049, 0.6674, 0.2651], ["C", "2i", 0.2188, 0.1554, 0.7068], ["C", "2i", 0.3172, 0.7942, 0.0294], ["C", "2i", 0.3098, 0.7042, 0.1998], ["C", "2i", 0.4651, 0.5209, 0.2453], ["O", "2i", 0.0134, 0.1469, 0.7353], ["O", "2i", 0.3312, 0.117, 0.3835], ["O", "2i", 0.35, 0.8447, 0.2644], ["Cl", "2i", 0.1244, 0.2551, 0.1045], ["Cl", "2i", 0.1245, 0.8016, 0.5764]], "relaxed_in": "r²SCAN+rVV10", "starting_structure": "a measured one from the Crystallography Open Database"}, "values": {"refractive_index_at_long_wavelengths": 1.77, "electronic_permittivity": 3.14, "refractive_index_at_589_nm": 1.82, "refractive_index_at_589_nm_by_polarisation": {"at 11° from a": 1.75, "at 36° from c": 1.84, "at 26° from b": 1.87}, "birefringence_at_long_wavelengths": 0.101, "birefringence_at_589_nm": 0.125, "abbe_number": 20, "onset_of_direct_absorption_at_1_per_μm_eV": 3.54, "onset_above_band_gap_eV": 0.0, "onset_of_direct_absorption_at_10_per_μm_eV": 3.9, "direct_absorption_at_589_nm_per_μm": 0, "efficiency_of_an_ideal_solar_cell_0.5_μm_thick_by_direct_absorption_percent": 1.0}, "ground_state": {"method": "r²SCAN+rVV10", "program": "dft", "energy_above_hull_meV_per_atom": 144, "magnetic_order": "none"}, "notes_on_the_results": {"notes": ["Every transition is moved up by 1.23 eV, which makes the least direct gap 3.54 eV, as in HSE06. That is also its band gap.", "The transition across r²SCAN+rVV10's least direct gap, at a point near k = (0.47, 0.25, 0.15), is weak: its Kane energy 2|p|²/m is 0.05 eV, as a mean over polarisations. No transition at that point up to 3.0 eV higher has a mean Kane energy of 1 eV.", "Some polarisation reaches 1 per μm at 3.54 eV, and at 4.25 eV all of them do, a spread of 0.71 eV. The first polarisation lies at 30° from b and the last at 23° from a, 89° apart. In between, the strongest absorption falls back to 1.5 per μm, at 3.68 eV.", "Up to 11 eV, the mean ε₂, smoothed by 0.1 eV, has 7 peaks, of which the lowest in energy and the most prominent are 1.1 at 4.0 eV, 2.1 at 4.7 eV, 2.1 at 6.9 eV and 1.9 at 8.9 eV.", "The remaining notes are on the crystal's structure and ground state.", "The crystal's relaxation moved far from the starting structure.", "Its volume ends 6% smaller and its cell's c ends 9% shorter than in the measured structure from which it began. The calculation leaves out thermal and zero-point expansion."]}, "run_times": {"this_property": ["HSE06 single point with band energies (44 atoms, 24 k-points, bands at 7 k-points): 20 s on 32 vCPUs (Intel Xeon).", "r²SCAN+rVV10 single point with independent-particle optics (44 atoms, 48 k-points, 193 bands, k·p interpolation between the k-points): 67 s on 16 vCPUs (Intel Xeon).", "r²SCAN+rVV10 single point with independent-particle optics (44 atoms, 48 k-points, 1 k-point for the optics, 68 empty bands): 33 s on 16 vCPUs (Intel Xeon).", "Together these used 37 vCPU-minutes."]}}